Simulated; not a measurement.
{"formula": "AgAu7Ga3", "space_group": "C2/m", "property": "Mössbauer parameters", "of": {"nucleus": "197Au"}, "method": {"name": "r²SCAN", "program": "dft", "known_error": "Those of linear gold(I) were 11 to 38% too small, and those of square-planar gold(III) up to 1.9 mm/s off, most of all where the measured one is near zero."}, "notes": ["Spin–orbit coupling is left out, which can move the gradients at and beside Au. In our tests it moved some heavy elements' by next to nothing, and Bi's in Bi₂Se₃ by over half.", "The line was fitted to shifts from −1.47 to +2.45 mm/s, so one outside that range may be further off."], "caution": "Some of these results are doubtful; see the notes after them.", "structure": {"cell": {"a": 8.366, "b": 9.412, "c": 5.692, "beta": 114.25}, "sites": [["Ag", "2a", 0, 0, 0], ["Au", "2c", 0, 0, 0.5], ["Au", "4i", 0.3173, 0, 0.4549], ["Au", "8j", 0.1773, 0.2694, 0.1791], ["Ga", "2b", 0, 0.5, 0], ["Ga", "4h", 0, 0.2694, 0.5]], "relaxed_in": "r²SCAN", "starting_structure": "a calculated one from the Alexandria database"}, "values": {"sites": {"Au1": {"isomer_shift_mm_per_s": null, "quadrupole_splitting_mm_per_s": -1.39, "Vzz_1e21_V_per_m2": -12.0, "asymmetry": 0.78, "Vzz_axis": "at 90° to its shortest bond (to Ga)"}, "Au2": {"isomer_shift_mm_per_s": null, "quadrupole_splitting_mm_per_s": -1.13, "Vzz_1e21_V_per_m2": -9.8, "asymmetry": 0.74, "Vzz_axis": "towards a neighbouring Au"}, "Au3": {"isomer_shift_mm_per_s": null, "quadrupole_splitting_mm_per_s": -1.2, "Vzz_1e21_V_per_m2": -10.3, "asymmetry": 0.79, "Vzz_axis": "at 21° to its shortest bond (to Ga)"}}}, "ground_state": {"method": "r²SCAN", "program": "dft", "energy_above_hull_meV_per_atom": 90, "magnetic_order": "none"}, "notes_on_the_results": {"notes": ["The parameters are for atoms at rest. Velocities are for the γ ray of 77.3 keV. The splitting has the sign of eQVzz, for the ground level's tabulated quadrupole moment Q of +547 mb (Stone, IAEA, INDC(NDS)-0833, 2021). A site's number counts its element's sites in the structure's order.", "At Au1 the isomer shift comes out as +2.57 mm/s.", "At Au1, a coarser mesh of k-points changes the quadrupole splitting by 0.06 mm/s.", "At Au2 the isomer shift comes out as +1.48 mm/s.", "At Au2, a coarser mesh of k-points changes the quadrupole splitting by 0.06 mm/s.", "At Au3 the isomer shift comes out as +2.10 mm/s.", "At Au3, a coarser mesh of k-points changes the quadrupole splitting by 0.06 mm/s.", "By Löwdin's projections in the DFT code, Au1's d orbitals hold 9.70 electrons, and dxy + dx²−y² − (dxz + dyz)/2 − dz² is −0.01, with z along the axis of Vzz; Au2's d orbitals hold 9.67 electrons, and dxy + dx²−y² − (dxz + dyz)/2 − dz² is +0.01, with z along the axis of Vzz; Au3's d orbitals hold 9.67 electrons, and dxy + dx²−y² − (dxz + dyz)/2 − dz² is +0.06, with z along the axis of Vzz. These counts move charge from anions to cations, so they compare only between sites with like neighbours, and to about 0.03 electron. A positive imbalance makes Vzz more positive, but uneven p orbitals, which aren't counted, often outweigh it.", "The isomer shift is against a source in Pt, from the density at the nucleus by a straight line that is fitted to the measured shifts of 12 sites. It misses those by nearly a fifth of their range, so the shift isn't given as a value."]}, "run_times": {"this_property": ["r²SCAN single point with electric field gradients (11 atoms, 972 k-points): 43 s on 16 vCPUs (Intel Xeon).", "r²SCAN single point with electric field gradients on a coarser k-mesh as a check (11 atoms, 441 k-points): 68 s on 4 vCPUs (Intel Xeon).", "r²SCAN single point (11 atoms, 441 k-points): 30 s on 16 vCPUs (Intel Xeon).", "Together these used 24 vCPU-minutes."]}}